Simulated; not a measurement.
{"formula": "HgNi2Br6", "space_group": "P-31m", "property": "relaxed structure and formation energy", "method": {"name": "r²SCAN+U+rVV10 (U = 2.4 eV on Ni)", "program": "dft", "known_error": "On oxides and halides with a U in our tests, it missed measured formation enthalpies by 0.03 eV per atom and volumes by 2% on average. Its competing phases and elements may have used any of our builds. Put on one zero, their energies agreed within 0.13 meV per atom in nine of ten, but about one magnetic run in fifty ended in another state."}, "notes": ["A learned potential took the relaxation's first steps, and DFT finished it. No distortion of lower symmetry was looked for, except any that an order of spins or orbitals brings, so the crystal may be unstable against one.", "The values with spin–orbit coupling rest on a further run, with no atom moved and the spins started along c. All the others leave it out.", "The hull is built from a list of measured and predicted phases of these elements, in the same method. Most of those were relaxed by a learned potential and then loosely by DFT, which in a few left the potential's cell as it was.", "The energies of the metals with a U, and of O₂, F₂ and Cl₂, each have a shift that is fitted to measured formation enthalpies.", "The formation energy is relative to solid Hg, Ni's fitted energy and solid Br₂.", "Our list of phases has no other structure of this formula, so none was compared.", "Its gap is called direct or indirect in the zone of the magnetic cell, which is twice as large as the crystal's primitive cell and folds its bands.", "In our tests on five chlorides and bromides, the gap in r²SCAN with a U was up to 1.5 eV too narrow.", "With spin–orbit coupling a gap in r²SCAN+U+rVV10 is usually too narrow, so it needn't be nearer the real one than the gap without.", "r²SCAN+U+rVV10 can choose the wrong magnetic order, or give one to a crystal that really has none."], "structure": {"cell": {"a": 6.569, "c": 6.219}, "sites": [["Hg", "1a", 0, 0, 0], ["Ni", "2c", "1/3", "2/3", 0], ["Br", "6k", 0.3599, 0, 0.2377]], "relaxed_in": "r²SCAN+U+rVV10 (U = 2.4 eV on Ni)", "before_relaxation": {"source": "a calculated one from the Alexandria database", "space_group": "P-31m", "cell": {"a": 6.653, "c": 6.879}, "sites": [["Hg", "1a", 0, 0, 0], ["Ni", "2c", "1/3", "2/3", 0], ["Br", "6k", 0.3658, 0, 0.2115]]}}, "values": {"formation_energy_eV_per_atom": -0.599, "energy_above_hull_meV_per_atom": 26, "band_gap_eV": 2.51, "gap_is_direct": false, "least_direct_gap_eV": 2.54, "density_g_per_cm3": 5.7, "volume_Å3_per_atom": 25.82, "magnetic_order": "antiferromagnetic", "kind_of_order_is_decided_in_this_method": true, "net_moment_μB_per_formula_unit": 0.0, "formation_energy_with_spin_orbit_eV_per_atom": -0.593, "band_gap_with_spin_orbit_eV": 2.4, "dimensions_of_bonding": 2, "is_polar": false, "nearest_neighbours_Å": {"Ni–Br": 2.57, "Hg–Br": 2.79}, "neighbours": {"Hg": "6 Br at 2.79 Å [HgBr₆ octahedron, angles 86 to 94°]", "Ni": "6 Br at 2.57 Å [NiBr₆ octahedron, angles 85 to 95°]", "Br": "2 Ni at 2.57 Å and 1 Hg at 2.79 Å"}, "shortest_distances_of_other_pairs_Å": {"Hg–Ni": 3.79, "Ni–Ni": 3.79}, "lowest_mixture_of_other_formulas": [{"formula": "NiBr2", "space_group": "R-3m", "share_of_atoms": 0.667, "formation_energy_eV_per_atom": -0.666, "structure_is_from": "the Materials Project"}, {"formula": "HgBr2", "space_group": "Cmc2_1", "share_of_atoms": 0.333, "formation_energy_eV_per_atom": -0.542, "structure_is_from": "the Materials Project"}], "energy_above_that_mixture_meV_per_atom": 26}, "notes_on_the_results": {"notes": ["Through its 6 Br, Hg shares edges with 6 Ni. Through its 6 Br, Ni shares edges with 3 Hg and 3 Ni.", "The strongest bonds, judged by their lengths, form layers, and the shortest contact between those is Br–Br at 3.75 Å.", "Occupations of the d shells' natural orbitals, out of 1 for each spin, with U = 2.4 eV on Ni: Ni, majority 1.00 × 5 and minority 1.00 × 3, 0.20 × 2."]}, "run_times": {"relaxation_and_ground_state": ["The learned potential PET-OMat, first guess at the structure, which DFT may not use (9 atoms): 9 s on 4 vCPUs (Intel Xeon).", "r²SCAN+U+rVV10 single point, 10 runs: from 9 s (9 atoms, 36 k-points, light settings) to 33 s (9 atoms, 81 k-points, spin-polarised, light settings) on 4 vCPUs (Intel Xeon), summing to 3.2 min.", "r²SCAN+U+rVV10 single point, 7 runs (18 atoms, spin-polarised, light settings): from 5 s to 14 s (both of those: 32 k-points) on 16 vCPUs, summing to 68 s.", "r²SCAN+U+rVV10 relaxation, 4 runs (spin-polarised): from 9 s (18 atoms, 96 k-points, 2 steps) to 23 s (9 atoms, 192 k-points, 2 steps) on 16 vCPUs, summing to 65 s.", "r²SCAN+U+rVV10 single point with band energies, 4 runs (18 atoms, spin-polarised): from 9 s (18 k-points, bands at 11 k-points) to 45 s (96 k-points, bands at 49 k-points) on 16 vCPUs (Intel Xeon), summing to 89 s.", "r²SCAN+U+rVV10+SOC single point with band energies, 2 runs (18 atoms, 18 k-points): 30 s (with a search for the band edges over many further k-points) and 37 s (bands at 11 k-points) on 16 vCPUs (Intel Xeon).", "Together these used 91 vCPU-minutes."]}}